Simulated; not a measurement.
{"formula": "MgZrRhCu", "space_group": "F-43m", "property": "orbital make-up of the electronic states", "method": {"name": "r²SCAN, with Löwdin's projections of the states", "program": "our DFT code", "known_error": "In our tests on 61 crystals, our DFT code and VASP agreed within 0.05 eV on a centre and 1 point on a share nine times in ten, but another choice of orbitals often changes a share by 10 to 60% of itself, and typically moves a centre by 0.1 eV, or by 0.3 for an early metal's d and 0.7 for a metal's p."}, "notes": ["Our DFT code projects the states on free atoms' orbitals, made orthogonal by Löwdin's method, and our own script averages over energy, so counts and shares are approximate.", "A shell's centre is the mean energy of the middle 80% of its filled states, over all its element's atoms, and its marks are the means around their 10% and 90% points. Its count includes its share of the bonds, so a formally empty shell has one too.", "Energies are from the Fermi level, and states are counted down to −12 eV, or −17 for Zr 4d. A shell may have gaps between its marks, so its centre is a mean and needn't be a level. Weight in a distant band can pull a mark far out, and the centre too.", "Densities of states are of both spins, and are converged to about 5%, except beside narrow peaks and in dips. Those at the Fermi level are averaged over about 0.1 eV, so beside a steep edge they take in its tail.", "The rest of the states lies in shells that aren't named, such as most elements' outer s, or in no orbital, as between the atoms. Most metals' empty p shells aren't projected on, so their neighbours' counts and shares take in part of that weight."], "structure": {"cell": {"a": 6.384}, "sites": [["Mg", "4a", 0, 0, 0], ["Zr", "4b", 0.5, 0.5, 0.5], ["Rh", "4c", 0.25, 0.25, 0.25], ["Cu", "4d", 0.75, 0.75, 0.75]], "relaxed_in": "r²SCAN", "starting_structure": "a calculated one from the Alexandria database"}, "values": {"filled_shells": {"Zr 4d": {"electrons_per_atom": 3.2, "centre_eV": -2.49, "lower_mark_eV": -4.6, "upper_mark_eV": -0.3}, "Rh 4d": {"electrons_per_atom": 8.5, "centre_eV": -2.68, "lower_mark_eV": -4.1, "upper_mark_eV": -1.6}, "Cu 3d": {"electrons_per_atom": 9.7, "centre_eV": -3.4, "lower_mark_eV": -4.0, "upper_mark_eV": -2.4}}, "states_at_the_fermi_level_per_eV_per_atom": 0.7, "mean_states_per_eV_per_atom_in_ranges_from_the_fermi_level": {"−1.5 to 0 eV": 0.5, "−0.3 to 0 eV": 0.64, "0 to 0.3 eV": 0.72, "0 to 1.5 eV": 0.43}, "shares_at_the_fermi_level_percent": {"Zr 4d": 41, "Rh 4d": 21, "Cu 3d": 6, "the rest": 33}, "states_at_the_fermi_level_per_eV_per_atom_of_its_element": {"Zr 4d": 1.14, "Rh 4d": 0.58, "Cu 3d": 0.16}}, "ground_state": {"method": "r²SCAN", "program": "our DFT code", "energy_above_hull_meV_per_atom": 74, "magnetic_order": "none"}, "notes_on_the_results": {"notes": ["Within 1.5 eV of the Fermi level the density of states, per eV and atom and averaged over about 0.1 eV, is highest (0.75) at +0.55 eV. It stays above half of that from −0.78 to +0.72 eV. Within 1.5 eV of the Fermi level it is lowest (0.12) at +0.90 eV."]}, "run_times": {"this_property": ["Our DFT code, r²SCAN single point with density of states (4 atoms, 10×10×10 k-mesh, 18×18×18 k-mesh for the density of states): 21 s on 4 vCPUs (AMD EPYC)."]}}